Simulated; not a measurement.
{"formula": "NiFeSnO4", "space_group": "Imma", "property": "electric field gradients and quadrupole couplings", "method": {"name": "r²SCAN+U (U = 2.4 eV on Ni and 2.5 eV on Fe)", "program": "our DFT code", "known_error": "In our tests on 74 crystals, none a known magnet or with a U, 83 quadrupole couplings lay typically 10% from the measured ones, but small ones can be far off, and in four salts with nearly degenerate d orbitals Fe's Mössbauer splittings were mostly 1.6 to 3 times too large."}, "notes": ["The gradients are for atoms at rest. Vzz is the tensor's principal value of largest size. A coupling is the size of eQVzz/h, for the isotope's tabulated quadrupole moment Q (Stone, IAEA, INDC(NDS)-0833, 2021). A site's number counts its element's sites in the structure's order.", "Spin–orbit coupling is left out, which can move the gradients at and beside Sn. In our tests it moved some heavy elements' by next to nothing, and Bi's in Bi₂Se₃ by over half.", "The gradient at Ni is less sure than the known error says. In our repeats of gradients over 0.3 × 10²¹ V/m² that passed our other checks, our DFT code's and VASP's sizes differed by over a quarter at 17 of 48 sites of Ni and 12 of 44 of Ir, against 4% of all others.", "The gradients are those of the magnetic state, whose order, uneven filling of the orbitals or slight distortion can give a site a gradient or an asymmetry that the structure's symmetry forbids. Where it makes a site's atoms differ, the largest is given. An NQR line leaves out the hyperfine field of that order, which would split it.", "The remaining notes are on the crystal's structure and ground state.", "In our tests on oxides, the gap in r²SCAN with a U missed measured ones by 0.5 eV on average, and was about as often too wide as too narrow.", "r²SCAN+U can choose the wrong magnetic order, or give one to a crystal that really has none."], "caution": "Some of these results are doubtful; see the notes after them.", "structure": {"cell": {"a": 6.05, "b": 6.284, "c": 8.577}, "sites": [["Ni", "4c", 0.25, 0.25, 0.25], ["Fe", "4e", 0, 0.25, 0.6476], ["Sn", "4a", 0, 0, 0], ["O", "8h", 0, 0.0232, 0.2378], ["O", "8i", 0.229, 0.25, 0.0049]], "relaxed_in": "r²SCAN+U (U = 2.4 eV on Ni and 2.5 eV on Fe)", "starting_structure": "a calculated one from the Alexandria database"}, "values": {"sites": {"Ni": {"Vzz_1e21_V_per_m2": 1.7, "asymmetry": 0.12, "isotope": "61Ni", "quadrupole_coupling_size_MHz": 6.67, "highest_NQR_line_MHz": 3.34}, "Fe": {"Vzz_1e21_V_per_m2": 15.2, "asymmetry": 0.83}, "Sn": {"Vzz_1e21_V_per_m2": 7.95, "asymmetry": 0.98}, "O1": {"Vzz_1e21_V_per_m2": 3.31, "asymmetry": 0.76, "Vzz_axis": "along c (towards a neighbouring Sn)", "isotope": "17O", "quadrupole_coupling_size_MHz": 2.05, "highest_NQR_line_MHz": 0.565}, "O2": {"Vzz_1e21_V_per_m2": -3.25, "asymmetry": 0.79, "Vzz_axis": "at 67° to its shortest bond (to Fe)", "isotope": "17O", "quadrupole_coupling_size_MHz": 2.01, "highest_NQR_line_MHz": 0.55}}}, "ground_state": {"method": "r²SCAN+U", "program": "our DFT code", "energy_above_hull_meV_per_atom": 34, "magnetic_order": "antiferromagnetic"}, "notes_on_the_results": {"notes": ["By Löwdin's projections, O1's p orbital along the axis of Vzz holds 1.66 electrons, and the two across it 1.77 each on average; O2's p orbital along the axis of Vzz holds 1.79 electrons, and the two across it 1.68 each on average. These counts move charge from anions to cations, so they compare only between sites with like neighbours, and to about 0.03 electron. In our tests an imbalance of under 0.2 electron followed the gradient poorly.", "Where the asymmetry is near 1, Vzz's sign and axis say little.", "The remaining notes are on the crystal's structure and ground state.", "The lowest calculated mixture of competing phases rests on the fitted energy of Ni, with which that metal's compounds are usually off by 0.1 eV for each of its atoms, and seldom by over 0.3. Alloys and other metal-rich compounds of Ni are left out in r²SCAN+U, and one of them might lower the mixture.", "The electrons with a U may settle in several states, and this is the lowest that a search found in this cell."]}, "run_times": {"this_property": ["Our DFT code, r²SCAN+U single point with electric field gradients (28 atoms, 108 k-points, spin-polarised): 44 s on 16 vCPUs (AMD EPYC).", "Our DFT code, r²SCAN+U single point (28 atoms, 108 k-points, spin-polarised): 53 s on 16 vCPUs (AMD EPYC).", "Together these used 26 vCPU-minutes."]}}